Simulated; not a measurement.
{"formula": "Hf2Ni2InBi", "space_group": "I-42d", "property": "phonon spectrum", "method": {"name": "harmonic phonons by finite displacements in r²SCAN", "program": "The DFT code for the forces and phonopy 4.13 for the interpolation, with our own scripts for the force constants and sums", "known_error": "In our tests of r²SCAN on insulators without moments, the highest optical frequency at Γ, without any longitudinal shift, was typically 1.3% from the measured one (91 crystals) and the entropy at 298 K 1.2% (62), with nine in ten within about 6 and 4%, but one soft polar mode was 30% too low."}, "notes": ["The force constants are from frozen waves at 4 distinct wavevectors, on a superlattice that is at least 12 Å across.", "The LO–TO splitting is from Born charges and ε∞ found by perturbation theory with r²SCAN.", "The optical frequencies at Γ are without the shift of the longitudinal modes.", "The sums over the modes are given whether or not the crystal survives to each temperature, and leave out anharmonicity and thermal expansion.", "An instability between the calculated wavevectors could be missed, as could a weak one to a uniform strain.", "The Debye temperature is that of a Debye spectrum with the same mean frequency, and can lie far from the usual one, which rests on the sound waves.", "The dispersion's lines are in the reciprocal axes of the conventional cell, and run from Γ up to the wave that doubles the primitive cell. A point with * is interpolated, which is least sure for the lowest branches, and can make a real mode imaginary. At ζ = 0 the longitudinal modes have their shift for that direction.", "Wavevectors q are in the reciprocal axes of the conventional cell.", "The vibrations are calculated without spin–orbit coupling, which can shift them with such heavy atoms.", "The remaining notes are on the crystal's structure and ground state.", "Without spin–orbit coupling, the gap in r²SCAN of a compound of Pb, Bi or Po can be far wider than the real one, as it is in PbTe and Bi₂Te₃."], "values": {"has_imaginary_modes": false, "highest_frequency_cm-1": 240, "optical_frequencies_at_gamma_cm-1": [75, 77, 77, 80, 80, 88, 88, 114, 121, 126, 126, 143, 143, 148, 148, 155, 155, 164, 174, 174, 180, 205, 205, 209, 209, 212, 212, 216, 216, 216, 226, 227, 228], "highest_longitudinal_frequency_at_gamma_cm-1": 240, "frequencies_at_zone_boundary_cm-1": {"q = (0, 0, 1)": [58, 58, 58, 58, 76, 76, 84, 84, 85, 85, 111, 111, 118, 118, 143, 143, 153, 153, 154, 154, 156, 156, 176, 176, 208, 208, 211, 211, 213, 213, 213, 213, 228, 228, 238, 238], "q = (1/2, 0, 1/2)": [63, 65, 74, 74, 78, 81, 92, 96, 108, 113, 115, 116, 122, 124, 132, 136, 137, 141, 152, 153, 157, 158, 166, 169, 208, 208, 211, 212, 213, 213, 214, 215, 225, 227, 234, 234], "q = (1/2, 1/2, 0)": [74, 74, 95, 95, 96, 96, 99, 99, 116, 116, 120, 120, 122, 122, 131, 131, 136, 136, 139, 139, 148, 148, 165, 165, 210, 210, 213, 213, 213, 213, 215, 215, 224, 224, 229, 229]}, "dispersion_cm-1": {"(ζ, 0, 0)": {"ζ = 0": [0, 0, 0, 75, 77, 77, 80, 80, 88, 88, 114, 121, 126, 126, 143, 143, 148, 148, 155, 157, 164, 174, 174, 180, 205, 205, 209, 209, 212, 212, 216, 216, 226, 227, 228, 240], "ζ = 1/2*": [58, 59, 73, 75, 80, 81, 96, 98, 110, 114, 116, 118, 120, 125, 132, 133, 137, 139, 151, 151, 158, 158, 161, 176, 205, 210, 210, 212, 212, 214, 214, 215, 226, 229, 229, 237], "ζ = 1": [58, 58, 58, 58, 76, 76, 84, 84, 85, 85, 111, 111, 118, 118, 143, 143, 153, 153, 154, 154, 156, 156, 176, 176, 208, 208, 211, 211, 213, 213, 213, 213, 228, 228, 238, 238]}, "(ζ, ζ, 0)": {"ζ = 0": [0, 0, 0, 75, 77, 77, 80, 80, 88, 88, 114, 121, 126, 126, 143, 143, 148, 148, 155, 157, 164, 174, 174, 180, 205, 205, 209, 209, 212, 212, 216, 216, 226, 227, 228, 240], "ζ = 1/4*": [44, 50, 77, 80, 90, 90, 91, 92, 99, 99, 110, 112, 123, 124, 133, 144, 144, 149, 149, 151, 157, 158, 166, 175, 207, 209, 210, 211, 212, 212, 214, 217, 225, 226, 227, 237], "ζ = 1/2": [74, 74, 95, 95, 96, 96, 99, 99, 116, 116, 120, 120, 122, 122, 131, 131, 136, 136, 139, 139, 148, 148, 165, 165, 210, 210, 213, 213, 213, 213, 215, 215, 224, 224, 229, 229]}, "(0, 0, ζ)": {"ζ = 0": [0, 0, 0, 75, 77, 77, 80, 80, 88, 88, 114, 121, 126, 126, 143, 143, 148, 148, 155, 155, 165, 174, 174, 180, 205, 205, 209, 209, 212, 212, 216, 216, 226, 227, 228, 240], "ζ = 1/2*": [32, 32, 60, 74, 74, 79, 79, 85, 85, 88, 97, 100, 131, 135, 143, 143, 150, 150, 155, 155, 161, 167, 175, 175, 207, 207, 209, 209, 211, 211, 216, 216, 227, 228, 233, 239], "ζ = 1": [58, 58, 58, 58, 76, 76, 84, 84, 85, 85, 111, 111, 118, 118, 143, 143, 153, 153, 154, 154, 156, 156, 176, 176, 208, 208, 211, 211, 213, 213, 213, 213, 228, 228, 238, 238]}}, "density_of_states": {"bin_width_cm-1": 20, "percent_of_modes": [0, 1, 2, 8, 14, 9, 11, 16, 7, 0, 22, 11, 0]}, "mean_frequency_cm-1": 151, "mean_frequency_by_element_cm-1": {"Hf": 120, "Ni": 203, "In": 145, "Bi": 114}, "debye_temperature_of_the_mean_frequency_K": 289, "widest_gap_cm-1": 25, "branch_groups": [{"branches": 24, "range_cm-1": [0, 180], "kinetic_energy_percent": {"Hf": 48, "Bi": 23, "In": 21}}, {"branches": 8, "range_cm-1": [205, 217], "kinetic_energy_percent": {"Ni": 81}}, {"branches": 4, "range_cm-1": [224, 240], "kinetic_energy_percent": {"Ni": 89}}], "zero_point_energy_meV_per_atom": 28.0, "vibrational_free_energy_meV_per_atom": {"50 K": 28, "100 K": 23, "200 K": 3, "298 K": -29, "600 K": -169, "1000 K": -415}, "vibrational_entropy_J_per_K_mol_atoms": {"50 K": 3.6, "100 K": 12.3, "200 K": 26.2, "298 K": 35.5, "600 K": 52.4, "1000 K": 65.1}, "isochoric_heat_capacity_J_per_K_mol_atoms": {"50 K": 7.9, "100 K": 17.0, "200 K": 22.4, "298 K": 23.7, "600 K": 24.6, "1000 K": 24.8}, "isochoric_specific_heat_at_298_K_J_per_g_K": 0.179, "mean_on_site_force_constant_N_per_m": {"Hf": 166, "Ni": 147, "In": 155, "Bi": 182}, "rms_displacement_along_one_axis_at_298_K_Å": {"Hf": 0.066, "Ni": 0.069, "In": 0.069, "Bi": 0.065}, "rms_displacement_along_one_axis_at_0_K_Å": {"Hf": 0.03, "Ni": 0.039, "In": 0.034, "Bi": 0.029}, "rms_displacement_by_axis_at_298_K_Å": {"Hf": {"c": 0.066, "perpendicular to c": 0.066}, "Ni": {"c": 0.069, "perpendicular to c": 0.069}, "In": {"c": 0.067, "perpendicular to c": 0.07}, "Bi": {"c": 0.067, "perpendicular to c": 0.064}}}, "structure": {"cell": {"a": 6.136, "c": 12.3}, "sites": [["Hf", "8c", 0, 0, 0.2438], ["Ni", "8d", 0.2511, 0.25, 0.125], ["In", "4a", 0, 0, 0], ["Bi", "4b", 0, 0, 0.5]], "relaxed_in": "r²SCAN", "starting_structure": "a calculated one from the Open Quantum Materials Database"}, "ground_state": {"method": "r²SCAN", "program": "dft", "energy_above_hull_meV_per_atom": 0, "magnetic_order": "none"}, "notes_on_the_results": {"notes": ["The zone's boundary is listed only where a wave doubles the cell. The softest mode there has 43% of its kinetic energy on Hf, 36% on Bi, 11% on In and 10% on Ni, and moves the atoms mostly perpendicular to c. Bi moves furthest."]}, "run_times": {"this_property": ["r²SCAN single point (12 atoms, 256 k-points): 27 s on 4 vCPUs (AMD EPYC).", "r²SCAN single point, 45 runs: from 25 s (12 atoms, 256 k-points) to 6.5 min (24 atoms, 128 k-points) on 16 vCPUs, summing to 2.1 h.", "r²SCAN DFPT permittivity and Born charges with their ground state (12 atoms, 200 k-points, further k-points of its own for the field's response): 2.5 min on 16 vCPUs (Intel Xeon).", "phonopy, phonon spectrum and thermal properties from given force constants (12 atoms): 7 s on 4 vCPUs (Intel Xeon).", "phonopy, phonon density of states from given force constants (12 atoms): 3 s on 4 vCPUs (Intel Xeon).", "phonopy, phonon dispersion from given force constants (12 atoms): 1 s on 4 vCPUs (Intel Xeon).", "Together these used 34 vCPU-hours."]}}